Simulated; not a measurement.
{"formula": "AgAu6", "space_group": "P4/mmm", "property": "optical response and colour of a metal", "method": {"name": "r²SCAN", "program": "dft", "known_error": "In our tests on 21 metals, its reflectance near 633 nm missed the measured one by 4 percentage points in the median, but by 19 to 28 in copper, TiN and AuAl₂, and in an earlier test by 38 in VN."}, "notes": ["The spectrum is that of independent particles, without local fields or spin–orbit coupling. The free electrons' damping isn't calculated, but taken as 0.1 eV. The transitions between bands are smeared by 0.1 eV, and their lifetimes, which would smooth peaks and dips, are left out.", "A reflectance is a flat surface's at normal incidence, and the colour is that of its mirror reflection in daylight. They and ε are means over polarisations. The film is free-standing and has that mean ε, and the sunlight is AM1.5G. The sphere is far smaller than the wavelength, and a value for a range is a mean over photon energy.", "r²SCAN puts the filled d bands of Au too high, so any transitions from them begin too low, in a true metal by some tenths of an eV.", "The lowest plasmon is taken as the first energy at which ε₁ rises through zero with an ε₂ under 2, or under 5 if that zero is sharp."], "caution": "The crystal's structure or ground state is in some doubt; see the notes after the results.", "structure": {"cell": {"a": 4.02, "c": 8.147}, "sites": [["Ag", "1a", 0, 0, 0], ["Au", "1b", 0, 0, 0.5], ["Au", "1c", 0.5, 0.5, 0], ["Au", "4i", 0, 0.5, 0.2626]], "relaxed_in": "r²SCAN", "starting_structure": "a calculated one from the Alexandria database"}, "values": {"unscreened_plasma_energy_of_free_electrons_eV": 5.85, "least_unscreened_plasma_energy_over_polarisations_eV": 5.69, "polarisation_of_plasmon_and_onset": "none, as they are those of the mean ε", "lowest_plasmon_eV": null, "interband_onset_eV": null, "reflectance_percent": {"450 nm": 48, "550 nm": 61, "633 nm": 77, "650 nm": 79}, "permittivity_at_633_nm": {"ε1": -13, "ε2": 7.7}, "interband_ε2": {"0.5 eV": 131, "0.75 eV": 61, "1 eV": 50, "1.25 eV": 23, "1.5 eV": 14, "2 eV": 7.1, "3 eV": 7.9, "5 eV": 4.8}, "plasmonic_quality_−ε1/ε2_at_633_nm": 1.7, "colour_CIELAB": {"L*": 84, "a*": 5, "b*": 14, "C*": 15}, "sunlight_absorbed_by_an_opaque_piece_percent": 26, "daylight_through_a_10_nm_film_percent": 43, "width_of_hyperbolic_range_eV": 0.0, "absorption_of_a_small_sphere_in_water_um2_per_um3": {"400 to 700 nm": 28, "700 to 1350 nm": 2.5}, "mean_interband_ε2_from_800_to_2500_nm": 50}, "ground_state": {"method": "r²SCAN", "program": "dft", "energy_above_hull_meV_per_atom": 56, "magnetic_order": "none"}, "notes_on_the_results": {"notes": ["The free electrons' plasma energy is 5.85 eV (5.9 across c and 5.7 along c). The mean ε₁ first rises through zero at 6.14 eV, but with an ε₂ of 3.6 that is too damped to count as a plasmon. With such a loss a zero counts only if its width is under a fifth of its energy, and this one's width is more than that energy. The mean ε has no plasmon up to 22 eV.", "The mean ε₂ of the transitions between bands is already over 1 at 0.3 eV, the lowest energy that is looked at, so no onset is given.", "At 633 nm, depending on the polarisation, it reflects 78% across c and 74% along c, a contrast of 4 points.", "The absorption of a small sphere of it in water has no strong, clear peak between 0.5 and 5 eV, but rises to 85 μm² per μm³ by 5 eV. The sphere's plasmon needs ε₁ near −3.5 and a small ε₂.", "From 6.04 eV to 6.15 eV, ε₁ is negative for one polarisation and positive for another. But to count as hyperbolic it has to be larger in size than ε₂ in both, and no such range is 0.05 eV wide. Within that stretch it comes nearest at 6.12 eV, where ε is −0.05 + 3.6i across c and 0.04 + 3.8i along c.", "The remaining notes are on the crystal's structure and ground state.", "Another structure of this formula, one from Alexandria in space group R-3, lies 27 meV per atom below the crystal."]}, "run_times": {"this_property": ["r²SCAN single point with independent-particle optics (7 atoms, 486 k-points, 106 bands, k·p interpolation between the k-points): 89 s on 4 vCPUs (Intel Xeon)."]}}